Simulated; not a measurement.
{"property": "charge levels of a point defect", "host": "θ-Al₂O₃", "formula": "Al2O3", "space_group": "C2/m", "defect": "F on a site of O", "symbol": "F_O", "method": "The defects' values and the gaps are calculated by DFT, and not measured. The main ones are the hybrid HSE06's, with PBE0's and r²SCAN's beside them where those were obtained. The program is the DFT code, a plane-wave PAW code, at 420 eV, with one mean-value k-point in each supercell. In every functional the cell is held at r²SCAN's lattice, and the host's sites and the distances between them are r²SCAN's. At each charge r²SCAN relaxed many starts in the small cell (sites, bonds made or broken, spins and random moves), and the best of those in the main cell. HSE06 then relaxed the best few at the charges that might be stable, with further starts where a carrier might settle on one atom. PBE0, whose gap is wider, relaxed HSE06's lowest states again. Charged cells have Kumagai and Oba's correction (Phys. Rev. B 89, 195205), by our own code, with the static permittivity. Band edges are the perfect crystal's in the same functional, a hybrid's from a coarse mesh plus r²SCAN's change to a fine one, and they aren't shifted to the measured gap. As a check of the size, r²SCAN's lowest structures were relaxed again in the large cell. There is no spin–orbit coupling, dispersion term or vibrational energy. Each run's spin is collinear and fixed. Open shells with no net spin were tried only on dangling bonds in a covalent crystal, or where some moments had turned over by themselves. Holes on separate anions were mostly tried only with parallel spins, so their net spin is undecided.", "known_error": "Against 60 measured levels of pairs, most of them in Si and none a deep one in an oxide, this method's HSE06 missed by 0.09 eV on average and by at most 0.42, so close levels or spins may be in the wrong order, and 14 of the 60 came out metastable or at or beyond a band's edge. Against 18 measured binding energies HSE06 missed by 0.21 eV on average and by at most 0.74, nearly always binding too strongly. Other functionals' values weren't checked against measurements. Levels in wide-gap oxides and nitrides are probably less sure, since they move with the share of exact exchange. The large cell moved about 95% of r²SCAN's levels and bindings by 0.09 eV or less, though it tends to move a layered host's further. Searching 61 defects again, with three times the random moves, found a lower state in HSE06 for 5 of them, by 0.2 to 0.5 eV, and at 7 of 183 stable charges.", "definitions": "Each charge has the lowest sites, shape and spin that were found for it, so a level may join states on unlike sites. Levels are thermodynamic. Stable charges, structures and unlabelled values are HSE06's. A level at or just beyond an edge is of a localised state, and may lie inside the real gap, above all where HSE06's is too narrow. Another functional's values are for the same charges, from its own valence band, and may lie outside its own gap. They're left out where no such state was obtained in it, or its lowest isn't counted. A state isn't counted if a carrier has over 30% of its weight spread on the far half of the atoms, so shallow, hydrogen-like levels are missing, and such a donor or acceptor shows as charged across the gap. Nor is one in which the host breaks down at an extreme charge, by joining its anions with more holes than the parts bring or by further atoms leaving their sites, though most that have a milder charge's shape do count, as do most pairs with v_O at +2. Such states weren't searched in full. A state's energy is its cell's less the perfect cell's, with its electrons exchanged at the valence band's top and no reservoir for its atoms. Its nearest atoms are in Å from its middle. An atom's moment is the spin in its share of the cell, which can be a neighbour's dangling bond's. A small v is a vacancy.", "notes_with_values_in_HSE06_unless_they_name_another_method": [], "band_gap_eV": {"HSE06": 6.57, "PBE0": 7.32, "r2SCAN": 5.55}, "stable_charges_in_HSE06": [1, -1], "charge_transition_levels": [{"transition": "(+1/-1)", "above_valence_band_eV": {"HSE06": 6.08, "PBE0": 6.48, "r2SCAN": 5.29, "r2SCAN_in_the_large_cell": 5.29}, "below_conduction_band_in_HSE06_eV": 0.48}], "levels_of_metastable_charges_between": [{"transition": "(+1/0)", "above_valence_band_eV": {"HSE06": 6.33, "PBE0": 6.73, "r2SCAN": 5.46, "r2SCAN_in_the_large_cell": 5.45}, "below_conduction_band_in_HSE06_eV": 0.24}, {"transition": "(0/-1)", "above_valence_band_eV": {"HSE06": 5.83, "PBE0": 6.23, "r2SCAN": 5.13, "r2SCAN_in_the_large_cell": 5.13}, "below_conduction_band_in_HSE06_eV": 0.73}], "states": [{"method": "HSE06", "charge": 1, "stable_for_fermi_levels_eV": [0.0, 6.08], "net_spin_μB": 0, "structure": "One F lies on a 3-fold site of O, with 3 Al at 1.81 to 2.12 Å.", "energy_eV": {"HSE06": -243.77}, "of_which_Kumagai_Oba_correction_eV": 0.199, "nearest_atoms": ["F 0.00 0.00 0.00", "Al 0.46 0.00 1.75", "Al 0.36 1.57 -1.37", "Al 0.36 -1.57 -1.37", "O 0.49 0.00 -2.55"]}, {"method": "HSE06", "charge": 0, "stable_for_fermi_levels_eV": null, "net_spin_μB": 1, "structure": "One F lies on a 3-fold site of O, with 3 Al at 1.80 to 1.98 Å. Its largest moments, in μB, are 0.29 on Al, 0.28 on Al and 0.11 on F.", "energy_eV": {"HSE06": -237.436}, "of_which_Kumagai_Oba_correction_eV": 0}, {"method": "HSE06", "charge": -1, "stable_for_fermi_levels_eV": [6.08, 6.57], "net_spin_μB": 0, "structure": "One F lies between the sites, with 2 Al at 1.83 to 1.87 Å and 2 O at 2.27 to 2.34 Å. A 3-fold site of O is empty, 1.16 Å from the F.", "energy_eV": {"HSE06": -231.602}, "of_which_Kumagai_Oba_correction_eV": 0.177, "nearest_atoms": ["F -0.28 -0.48 0.17", "Al 0.66 0.62 1.30", "Al 0.60 2.00 -1.06", "Al 0.57 -1.13 -1.36", "O 0.36 -2.62 -0.23", "O -2.38 -1.01 1.06", "O -1.28 -1.05 -1.97", "Al -2.55 -0.99 -0.68", "O 0.73 0.38 -2.61", "Al 0.69 -2.37 1.48", "O 1.62 -0.90 1.77"], "next_state_found": {"method": "HSE06", "higher_by_eV": {"HSE06": 0.03}, "net_spin_μB": 0, "structure": "One F lies 0.67 Å from a 3-fold site of O, with 2 Al at 1.70 to 1.88 Å."}}, {"method": "HSE06", "charge": -2, "stable_for_fermi_levels_eV": null, "net_spin_μB": 1, "structure": "One F lies between the sites, with 2 Al at 1.78 to 1.89 Å and 3 O at 2.22 to 2.32 Å. A 3-fold site of O is empty, 1.73 Å from the F. Of the host's other atoms, these have drawn together: Al–Al from 3.19 to 2.62 Å. Its largest moments, in μB, are 0.20 on Al, 0.16 on Al and 0.11 on Al.", "energy_eV": {"HSE06": -224.34}, "of_which_Kumagai_Oba_correction_eV": 0.723}, {"method": "HSE06", "charge": -3, "stable_for_fermi_levels_eV": null, "net_spin_μB": 0, "structure": "One F lies 0.93 Å from a 6-fold site of Al, with 1 Al at 1.70 Å. A 3-fold site of O is empty, 1.04 Å from the F. Of the host's other atoms, these have drawn together: Al–Al from 3.19 to 2.47 Å and Al–Al from 3.19 to 2.46 Å.", "energy_eV": {"HSE06": -217.572}, "of_which_Kumagai_Oba_correction_eV": 1.619}], "search": {"charges_tried": [-3, -2, -1, 0, 1], "r2SCAN_relaxations_in_the_small_cell": 339, "r2SCAN_relaxations_in_the_main_cell": 28, "HSE06_relaxations": 13}, "host_crystal": {"lattice": "relaxed in r²SCAN", "primitive_cell_Å": ["0.0000 2.9092 0.0000", "-1.3529 0.0000 5.4543", "5.9033 -1.4546 -0.0127"], "atoms_Å": ["Al 0.6674 0.0000 1.6106", "Al 3.8830 1.4546 3.8310", "Al 3.7904 0.0000 0.9883", "Al 0.7599 1.4546 4.4533", "O 1.0732 0.0000 3.3170", "O 3.4771 1.4546 2.1246", "O 1.9574 0.0000 0.3608", "O 2.5929 1.4546 5.0808", "O 4.8216 0.0000 4.1177", "O -0.2713 1.4546 1.3239"], "static_permittivity_in_r2SCAN_xx_yy_zz": [8.1, 8.5, 8.4], "supercells": {"small": {"atoms": 100, "nearest_image_Å": 10.2}, "main": {"atoms": 190, "nearest_image_Å": 12.9, "matrix": [[4, -1, 0], [1, -1, -2], [3, 2, 1]], "k_point": [0.188, 0.353, 0.25]}, "large": {"atoms": 380, "nearest_image_Å": 16.2}}}, "run_times": ["search of many r²SCAN relaxations, four at a time, in the small cell, 5 runs (100 atoms): 792 to 1,392 s each on 16 vCPUs (AMD EPYC).", "r²SCAN relaxation, in the main cell, 29 runs: 33 to 241 s each on 8 vCPUs (AMD EPYC).", "HSE06 band edges, in the primitive cell (10 atoms): 11 s on 32 vCPUs (AMD EPYC).", "r²SCAN band edges, in the primitive cell, 2 runs (10 atoms): 6 to 38 s each on 32 vCPUs (AMD EPYC).", "HSE06 relaxation, in the main cell, 14 runs: 5 to 17 s each on one H100.", "r²SCAN relaxation, in the large cell, 6 runs: 4 to 10 s each on one H100.", "PBE0 relaxation, in the main cell, 6 runs: 5 to 7 s each on one H100.", "PBE0 band edges, in the primitive cell (10 atoms): 12 s on 32 vCPUs (AMD EPYC)."]}